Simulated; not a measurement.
{"formula": "RbNaMo3O10", "space_group": "Pnma", "property": "spin–orbit splittings at the band edges", "method": {"name": "r²SCAN with spin–orbit coupling", "program": "dft", "known_error": "In our tests on 11 semiconductors with no atom heavier than tellurium, r²SCAN's split-off energies were typically 5% under the measured ones (in Carrier and Wei, arXiv:cond-mat/0403409), while its gaps are usually too narrow, and its spin splittings have had only one test against measurement (Sakano et al., arXiv:1205.3005)."}, "notes": ["The bands, and so the gap, were made self-consistent with spin–orbit coupling, with no atom moved.", "The crystal has an inversion, which with time reversal keeps every level twofold, so no band's spins are split.", "Coordinates of k are in the reciprocal axes of the conventional cell.", "The remaining notes are on the crystal's structure and ground state.", "In a wide-gap oxide of Ti, V, Nb, Ta, Mo or W, the gap in r²SCAN is typically 0 to 15% below the measured edge of absorption, by our tests."], "structure": {"cell": {"a": 7.571, "b": 7.573, "c": 15.633}, "sites": [["Rb", "4c", 0.1447, 0.25, 0.1501], ["Na", "4c", 0.0638, 0.25, 0.773], ["Mo", "4c", 0.2449, 0.25, 0.5549], ["Mo", "8d", 0.1129, 0.5012, 0.3983], ["O", "4c", 0.1154, 0.25, 0.4263], ["O", "4c", 0.2836, 0.25, 0.6649], ["O", "4c", 0.4468, 0.25, 0.5078], ["O", "4c", 0.4402, 0.25, 0.9129], ["O", "8d", -0.0013, 0.033, 0.3043], ["O", "8d", 0.1607, 0.0145, 0.5346], ["O", "8d", 0.1729, 0.0292, 0.8669]], "relaxed_in": "r²SCAN", "starting_structure": "a calculated one from the Materials Project"}, "values": {"r²SCAN_gap_without_the_coupling_eV": 3.2, "r²SCAN_gap_with_the_coupling_eV": 3.18, "valence_top_at": "Γ", "conduction_bottom_at": "near k = (0.33, 0.5, 0.5)", "valence_spin_splitting_meV": 0, "valence_spin_splitting_coefficient_α_eV_Å": 0, "conduction_spin_splitting_meV": 0, "conduction_spin_splitting_coefficient_α_eV_Å": 0}, "ground_state": {"method": "r²SCAN", "program": "dft", "energy_above_hull_meV_per_atom": 4, "magnetic_order": "none"}, "notes_on_the_results": {"notes": ["Without the coupling, neither edge is a threefold level that lies clear of the other bands, so no split-off energy is given."]}, "run_times": {"this_property": ["r²SCAN+SOC single point with band energies (60 atoms, 18 k-points, with a search for the band edges over many further k-points): 57 s on 16 vCPUs (AMD EPYC)."]}}